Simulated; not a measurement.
{"formula": "Ni6IrPd", "space_group": "P4/mmm", "property": "Bader charges", "method": {"name": "r²SCAN, with Bader's analysis of the density", "program": "our DFT code", "known_error": "In our tests on over 100 crystals, our DFT code's and VASP's mean charges of an element differed by 0.01 e in the median, and by about 0.3 e at most, in perchlorates, where our DFT code's match a calculation with all the electrons."}, "notes": ["A Bader charge is not an oxidation state: in a salt it's usually smaller, and in an alloy it also counts how the atoms share the space.", "Our own script averages the atoms' charges, and gives any maximum of the density on a bond between two like atoms of a non-metal or metalloid to those atoms.", "Electrons between the atoms, as in an electride, count as an atom's unless the density has a maximum there.", "The values leave out spin–orbit coupling.", "The remaining notes are on the crystal's structure and ground state.", "The magnetic orders were compared without spin–orbit coupling, which is strong on Ir, and can change which is lowest.", "r²SCAN can give a metal moments that are too large, or that the real one lacks, and can choose the wrong order."], "structure": {"cell": {"a": 3.603, "c": 7.209}, "sites": [["Ni", "1a", 0, 0, 0], ["Ni", "1b", 0, 0, 0.5], ["Ni", "4i", 0, 0.5, 0.2463], ["Ir", "1c", 0.5, 0.5, 0], ["Pd", "1d", 0.5, 0.5, 0.5]], "relaxed_in": "r²SCAN", "starting_structure": "a calculated one from the Alexandria database"}, "values": {"mean_charges_e": {"Ni": 0.16, "Ir": -0.53, "Pd": -0.4}, "mean_basin_volumes_Å3": {"Ni": 10.5, "Ir": 16.1, "Pd": 14.8}}, "ground_state": {"method": "r²SCAN", "program": "our DFT code", "energy_above_hull_meV_per_atom": 32, "magnetic_order": "ferromagnetic"}, "run_times": {"this_property": ["Our DFT code, r²SCAN single point with Bader charges (8 atoms, 968 k-points, spin-polarised): 2.4 min on 4 vCPUs (Intel Xeon)."]}}